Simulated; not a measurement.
{"material": "amorphous Hf₄₇Zr₂₈Ta₁₃Al₁₂ oxide", "nominal_atomic_percent": {"Al": 3.99, "Hf": 15.64, "O": 66.72, "Ta": 4.33, "Zr": 9.32}, "how_its_cells_were_made": "The learned potential PET-MAD-S 1.6 cooled 6 melts of about 98 atoms (starting temperature 4000 to 4500 K) at 88 to 99 K/ps, with its pressure corrected to DFT's, to 45% of their starting temperature, and then to 300 K in a few ps. VASP, in r²SCAN+rVV10 without spin, then relaxed each glass's atoms and volume at 0 K. Springs kept the hot anions from pairing. So fast a quench leaves more disorder than a real glass has, and the composition may really crystallise or unmix.", "cell": "Number 3 of 6. One cell's values scatter about the glass's.", "atoms_in_the_cell": {"Al": 4, "Hf": 16, "O": 66, "Ta": 4, "Zr": 9}, "structure": {"method": "A learned potential's quench, last relaxed in r²SCAN+rVV10 by our DFT code.", "cubic_cell_side_angstrom": 10.653, "positions_angstrom": {"Al": [[10.1, 8.92, 5.11], [2.13, 8.35, 6.14], [2.31, 5.43, 6.19], [7.84, 10.48, 0.63]], "Hf": [[3.64, 5.91, 0.31], [7.55, 4.08, 7.95], [9.36, 2.24, 10.26], [9.22, 8.14, 1.97], [6.5, 0.79, 8.81], [3.37, 9.78, 3.73], [1.42, 9.14, 0.3], [5.14, 4.31, 5.34], [10.01, 6.25, 7.29], [4.52, 2.32, 2.88], [8.09, 7.09, 9.78], [1.47, 6.68, 3.07], [9.68, 10.18, 8.19], [4.49, 9.77, 0.47], [7.82, 6.11, 4.71], [2.09, 2.9, 0.3]], "O": [[1.88, 4.9, 0.79], [5.76, 6.19, 4.9], [2.7, 9.06, 7.79], [4.87, 9.9, 8.98], [5.61, 8.57, 1.65], [2.44, 10.01, 5.55], [7.44, 10.1, 7.56], [3.39, 6.65, 2.28], [5.6, 2.33, 4.8], [7.38, 7.72, 3.23], [5.03, 8.63, 4.12], [8.46, 0.35, 9.68], [10.19, 10.32, 6.3], [2.42, 2.62, 8.98], [0.01, 5.08, 2.62], [5.66, 4.37, 7.41], [8.15, 9.95, 2.41], [0.73, 2.35, 3.32], [7.16, 5.25, 2.95], [8.57, 1.36, 1.27], [5.54, 5.89, 0.98], [5.4, 8.44, 6.62], [0.46, 9.47, 9.29], [9.97, 6.26, 9.35], [8.73, 6.42, 1.01], [0.1, 10.38, 3.98], [10.25, 7.75, 3.66], [3.39, 4.08, 6.46], [7.5, 2.01, 7.04], [5.15, 0.19, 2.77], [7.18, 0.23, 4.69], [6.1, 2.85, 1.79], [2.24, 8.05, 4.25], [3.83, 5.88, 8.91], [3.45, 8.01, 10.37], [2.81, 9.57, 1.83], [0.61, 3.01, 5.74], [9.01, 3.87, 0.84], [9.01, 2.59, 4.13], [1.58, 5.24, 4.56], [7.85, 6.21, 6.97], [9.63, 5.31, 5.18], [8.96, 8.15, 8.17], [4.27, 4.22, 3.55], [3.05, 1.15, 4.05], [7.34, 5.18, 9.67], [10.15, 1.58, 8.43], [3.26, 1.93, 1.47], [6.19, 0.27, 0.17], [3.14, 6.93, 6.51], [7.27, 4.1, 5.47], [2.71, 0.04, 10.23], [1.11, 5.2, 7.43], [0.65, 7.32, 1.16], [0.27, 3.69, 9.85], [8.16, 8.75, 0.23], [6.37, 7.62, 8.8], [0.45, 1.67, 0.73], [9.49, 4.18, 7.62], [1.77, 1.29, 7.1], [4.05, 3.93, 10.5], [0.41, 7.78, 6.27], [8.36, 8.21, 5.48], [7.38, 2.66, 9.48], [4.78, 1.75, 8.24], [10.51, 9.76, 1.39]], "Ta": [[7.46, 2.12, 5.19], [10.61, 3.94, 4.17], [6.5, 9.64, 3.4], [7.17, 8.27, 7.08]], "Zr": [[3.11, 0.38, 8.32], [10.47, 5.29, 0.45], [1.29, 1.02, 5.15], [4.24, 7.81, 8.22], [5.43, 6.74, 2.84], [4.11, 3.8, 8.5], [0.68, 3.07, 7.8], [10.17, 0.92, 2.4], [7.05, 4.38, 1.09]]}}, "density": {"method": "The volume that VASP's r²SCAN+rVV10 gave after the learned potential's quench.", "known_error": "It was 4% from the measured density (root mean square) in 45 oxide glasses and dense films.", "g_per_cm3": 7.64}, "thermal_conductivity": {"method": "Calculated by the harmonic theory of Allen and Feldman, in r²SCAN+rVV10 without spin, by our plane-wave PAW DFT code. That relaxed the cell's atoms again at its volume, to 0.003 eV/Å, and found its force constants by perturbation theory, at 500 eV and Γ. They were interpolated to 4×4×4 wavevectors, with the long-ranged forces of the Born charges. A mode's diffusivity sums its couplings to the others by the heat flux, and we gave that sum's delta function a Gaussian's standard deviation of 1.2 meV, which is four spacings of the lower half of the modes. The modes have Bose–Einstein statistics, and the structure is frozen at every temperature. Anharmonicity, the long free paths of sound waves, any electrons' heat and a film's interfaces are left out.", "known_error": "It usually reads low, and it failed its check on films. For about 55 bulk oxide glasses at room temperature, it gave a median 0.8 of the measured value, and 0.65 to 1.1 for eight in ten. About a quarter of those were measured as diffusivities, which we multiplied by our own heat capacities. For 19 oxide and nitride films the median was 0.8 too, but that range was 0.5 to 1.6, and it predicted the changes between one laboratory's films no better than assuming none. In–Zn and In–Ga–Zn oxides read 0.45 to 0.75, and no oxide of Hf or Zr could be checked. Other temperatures are nearly unchecked, and the cold values can be much lower still, as Si₃N₄'s was at 100 K.", "at_300_k_w_per_m_k": 0.863, "along_x_y_and_z_at_300_k_w_per_m_k": [0.812, 0.895, 0.881], "by_temperature_w_per_m_k": {"100 K": 0.391, "150 K": 0.559, "200 K": 0.692, "250 K": 0.791, "300 K": 0.863, "400 K": 0.955, "500 K": 1.01, "600 K": 1.04}}, "dielectric_response": {"method": "Perturbation theory in r²SCAN+rVV10 by our DFT code, on a shifted 2×2×2 mesh, with the ions' part from the harmonic modes at Γ. One soft mode can dominate that part in a cell.", "known_error": "These weren't themselves checked against measurements. In 356 oxide cells both constants were a median 2% above those of a method in VASP, whose static constant erred by about 25% against measured oxides. That one was 1.6 to 1.8 times too high for five of nine films with much La or Zr, and only 0.4 to 0.6 of the four highest measured constants, those of Nb₂O₅, SrTa₂O₆, LaLuO₃ and a bismuth borate.", "electronic_dielectric_constant": 4.33, "static_dielectric_constant": 19.3, "mean_born_charges_e": {"Al": 3.16, "Hf": 4.94, "O": -2.45, "Ta": 5.9, "Zr": 5.14}}, "run_times": ["r²SCAN+rVV10 relaxation, perturbation theory with a field and Allen–Feldman sums in our DFT code (99 atoms): 840 s on 16 vCPUs (AMD EPYC)."]}